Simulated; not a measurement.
{"formula": "SrCO3", "space_group": "P2_1/m", "property": "electric field gradients and quadrupole couplings", "method": {"name": "r²SCAN", "program": "dft", "known_error": "In our tests on 74 crystals, 83 quadrupole couplings of various elements lay typically 10% from the measured ones, and within 25% four times in five, though small ones can be far off."}, "notes": ["The gradients are for atoms at rest. Vzz is the tensor's principal value of largest size. A coupling is the size of eQVzz/h, for the isotope's tabulated quadrupole moment Q (Stone, IAEA, INDC(NDS)-0833, 2021). A site's number counts its element's sites in the structure's order.", "The remaining notes are on the crystal's structure and ground state.", "The gap in r²SCAN is typically 20 to 30% too narrow, by our tests."], "caution": "Some of these results are doubtful; see the notes after them.", "structure": {"cell": {"a": 4.298, "b": 5.081, "c": 6.419, "beta": 108.22}, "sites": [["Sr", "2e", 0.1082, 0.25, 0.2723], ["C", "2e", 0.5014, 0.25, 0.746], ["O", "2e", 0.8029, 0.25, 0.8683], ["O", "4f", 0.3554, 0.0307, 0.6786]], "relaxed_in": "r²SCAN", "starting_structure": "a calculated one from the Open Quantum Materials Database"}, "values": {"sites": {"Sr": {"Vzz_1e21_V_per_m2": -3.04, "asymmetry": 0.86, "isotope": "87Sr", "quadrupole_coupling_size_MHz": 22.4, "highest_NQR_line_MHz": 3.51}, "C": {"Vzz_1e21_V_per_m2": 3.06, "asymmetry": 0.01}, "O1": {"Vzz_1e21_V_per_m2": 11.7, "asymmetry": 0.92, "Vzz_axis": "towards a neighbouring C", "isotope": "17O", "quadrupole_coupling_size_MHz": 7.25, "highest_NQR_line_MHz": 1.94}, "O2": {"Vzz_1e21_V_per_m2": 11.8, "asymmetry": 0.98, "isotope": "17O", "quadrupole_coupling_size_MHz": 7.28, "highest_NQR_line_MHz": 1.93}}}, "measured": ["Measured on SrCO3 (Pnma): field gradient asymmetry 0.16 (for Sr, by nuclear magnetic resonance, on a powder).", "Measured on SrCO3 (Pnma): quadrupole coupling 8.4 MHz (for Sr, for ⁸⁷Sr, by nuclear magnetic resonance, on a powder)."], "ground_state": {"method": "r²SCAN", "program": "dft", "energy_above_hull_meV_per_atom": 18, "magnetic_order": "none"}, "notes_on_the_results": {"notes": ["By Löwdin's projections, O1's p orbital along the axis of Vzz holds 1.42 electrons, and the two across it 1.72 each on average; O2's p orbital along the axis of Vzz holds 1.42 electrons, and the two across it 1.72 each on average. These counts move charge from anions to cations, so they compare only between sites with like neighbours, and to about 0.03 electron. In our tests such counts followed large changes of a gradient, but not always those of about 10%.", "Where the asymmetry is near 1, Vzz's sign and axis say little.", "The remaining notes are on the crystal's structure and ground state.", "The crystal's relaxation began in space group P2_1/c with 20 atoms in the primitive cell, and ended within 0.03 Å of the higher symmetry of space group P2_1/m.", "The crystal lies 18 meV per atom above another structure of this formula, a measured one (COD 9008198) in space group Pnma."]}, "run_times": {"this_property": ["r²SCAN single point with electric field gradients (10 atoms, 270 k-points): 15 s on 4 vCPUs (Intel Xeon).", "r²SCAN single point (10 atoms, 270 k-points): 18 s on 4 vCPUs (Intel Xeon).", "Together these used 2.2 vCPU-minutes."]}}